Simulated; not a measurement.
{"formula": "MnVF5·2H2O", "space_group": "Imma", "property": "orbital make-up of the electronic states", "method": {"name": "r²SCAN+U (U = 1.7 eV on Mn and 1 eV on V), with Löwdin's projections of the states", "program": "our DFT code", "known_error": "In our tests on eleven compounds of Cr to Ni, VASP's U, which acts on other orbitals than our DFT code's, gave the d states 1 to 9 points more of the valence edge, in one made the lowest empty state another band's, and moved the d states' centre up by up to 0.4 eV and the anion's p down by up to 0.6 in the five where those were compared, while another choice of orbitals often changes a share by 10 to 60% of itself."}, "notes": ["Our DFT code projects the states on free atoms' orbitals, made orthogonal by Löwdin's method, and our own script averages over energy, so counts and shares are approximate.", "A shell's centre is the mean energy of the middle 80% of its filled states, over all its element's atoms, and its marks are the means around their 10% and 90% points. Its count includes its share of the bonds, so a formally empty shell has one too.", "What a shell has below the lowest energy that is counted, as in the 2s bands of N, O and F, is left out, so its count can be short.", "Energies are from the valence-band top, and states are counted down to −12 eV. A shell may have gaps between its marks, so its centre is a mean and needn't be a level. Weight in a distant band can pull a mark far out, and the centre too.", "The U lowers the filled states of the shell that it acts on and raises the empty ones, so these figures depend on its size.", "The shares of the highest filled and the lowest empty state are means over any states that are degenerate with them. Those within 0.3 eV can differ, since a flatter band nearby can outweigh that state.", "The rest of the states lies in shells that aren't named, such as most elements' outer s, or in no orbital, as between the atoms. Most metals' empty p shells aren't projected on, so their neighbours' counts and shares take in part of that weight.", "The remaining notes are on the crystal's structure and ground state.", "In our tests on five chlorides and bromides, the gap in r²SCAN with a U was up to 1.5 eV too narrow. We have tested no fluoride, whose gap may be several eV too narrow.", "r²SCAN+U can choose the wrong magnetic order, or give one to a crystal that really has none."], "caution": "The crystal's structure or ground state is in some doubt; see the notes after the results.", "values": {"filled_shells": {"Mn 3d": {"electrons_per_atom": 5.1, "centre_eV": -2.22, "lower_mark_eV": -5.6, "upper_mark_eV": -0.7}, "V 3d": {"electrons_per_atom": 2.9, "centre_eV": -2.35, "lower_mark_eV": -6.3, "upper_mark_eV": -0.1}, "O 2p": {"electrons_per_atom": 5.1, "centre_eV": -5.31, "lower_mark_eV": -8.7, "upper_mark_eV": -2.4}, "H 1s": {"electrons_per_atom": 0.3, "centre_eV": -8.36, "lower_mark_eV": -8.9, "upper_mark_eV": -6.1}, "F 2p": {"electrons_per_atom": 5.7, "centre_eV": -4.94, "lower_mark_eV": -6.4, "upper_mark_eV": -3.7}}, "shares_within_0.3_eV_of_the_valence_band_top_percent": {"V 3d": 77, "F 2p": 17, "Mn 3d": 4, "O 2p": 1, "the rest": 1}, "shares_within_0.3_eV_of_the_conduction_band_bottom_percent": {"V 3d": 87, "F 2p": 11, "the rest": 1}, "shares_of_the_highest_filled_state_percent": {"V 3d": 66, "F 2p": 20, "Mn 3d": 11, "O 2p": 1, "the rest": 2}, "shares_of_the_lowest_empty_state_percent": {"V 3d": 87, "F 2p": 11, "the rest": 2}}, "structure": {"cell": {"a": 7.666, "b": 10.916, "c": 6.574}, "sites": [["Mn", "4a", 0, 0, 0], ["V", "4c", 0.25, 0.25, 0.25], ["O", "8h", 0, 0.0695, 0.6946], ["H", "16j", 0.1011, 0.0917, 0.6135], ["F", "4e", 0, 0.25, 0.3292], ["F", "16j", 0.2103, 0.1248, 0.0497]], "relaxed_in": "r²SCAN+U (U = 1.7 eV on Mn and 1 eV on V)", "starting_structure": "a calculated one from the Materials Project"}, "ground_state": {"method": "r²SCAN+U", "program": "our DFT code", "energy_above_hull_meV_per_atom": 0, "magnetic_order": "antiferromagnetic", "kind_of_order_is_decided_in_this_method": false}, "notes_on_the_results": {"notes": ["The remaining notes are on the crystal's structure and ground state.", "The magnetic order is undecided, since the lowest states are too close to rank with confidence.", "The gap depends on the order: in r²SCAN+U and on the same k-points, another state, with a net moment of 5.0 μB per formula unit, has a gap that is 0.05 eV narrower.", "The electrons with a U may settle in several states, and this is the lowest that a search found in this cell."]}, "run_times": {"this_property": ["Our DFT code, r²SCAN+U single point with density of states (26 atoms, 5×5×5 k-mesh, 11×11×11 k-mesh for the density of states, spin-polarised): 3.9 min on 16 vCPUs (AMD EPYC)."]}}